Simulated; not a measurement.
{"formula": "Ba3La4O9", "space_group": "R3", "property": "Bader charges", "method": {"name": "r²SCAN, with Bader's analysis of the density", "program": "our DFT code", "known_error": "In our tests on over 100 crystals, our DFT code's and VASP's mean charges of an element differed by 0.01 e in the median, and by about 0.3 e at most, in perchlorates, where our DFT code's match a calculation with all the electrons."}, "notes": ["A Bader charge is not an oxidation state: in a salt it's usually smaller, and in an alloy it also counts how the atoms share the space.", "Our own script averages the atoms' charges, and gives any maximum of the density on a bond between two like atoms of a non-metal or metalloid to those atoms.", "The remaining notes are on the crystal's structure and ground state.", "The gap in r²SCAN is typically 20 to 30% too narrow, by our tests."], "values": {"mean_charges_e": {"Ba": 1.53, "La": 2.05, "O": -1.42}, "mean_basin_volumes_Å3": {"Ba": 27.0, "La": 19.6, "O": 17.4}}, "structure": {"cell": {"a": 6.364, "c": 27.08}, "sites": [["Ba", "3a", 0, 0, 0], ["Ba", "3a", 0, 0, 0.1722], ["Ba", "3a", 0, 0, 0.5729], ["La", "3a", 0, 0, 0.305], ["La", "3a", 0, 0, 0.4324], ["La", "3a", 0, 0, 0.7401], ["La", "3a", 0, 0, 0.8691], ["O", "9b", 0.0183, 0.6154, 0.0333], ["O", "9b", 0.0732, 0.3376, 0.92], ["O", "9b", 0.0776, 0.7357, 0.4791]], "relaxed_in": "r²SCAN", "starting_structure": "a calculated one from the Alexandria database"}, "ground_state": {"method": "r²SCAN", "program": "our DFT code", "energy_above_hull_meV_per_atom": 55, "magnetic_order": "none"}, "run_times": {"this_property": ["Our DFT code, r²SCAN single point with Bader charges (16 atoms, 196 k-points): 13 s on 16 vCPUs (AMD EPYC)."]}}